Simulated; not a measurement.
{"formula": "Ba2BiInSe5", "space_group": "Cmc2_1", "property": "point defect", "of": {"defect": "Ho on Bi's site"}, "method": {"name": "r²SCAN+rVV10 supercell at one k-point, searched from several starting structures in PBEsol, corrected for its size, and set against HSE06's band edges, with the 4f electrons of Ho held in the core, as many as Ho³⁺ has", "program": "VASP 6.6.1, with our DFT code for the band edges and the permittivity, and pydefect 0.10.1 for the correction", "known_error": "This sort of defect wasn't checked systematically, but donors' levels deeper than 0.1 eV were 0.4 eV from measured ones on average, and anion vacancies' 0.6 eV; any level at which the 4f shell of Ho gains or loses an electron is missing, and so is any charge that needs one; formation energies were 0.5 eV off for Schottky and Frenkel pairs, nearly all in halides, and a like calculation of neutral oxygen vacancies was 0.8 eV off."}, "notes": ["Charges from +2 to −2 were calculated, in a supercell of 54 atoms whose images lie 11.5 Å apart. There, at one mean-value k-point, away from Γ, VASP relaxed 17 defect structures with PBEsol, and then, with r²SCAN+rVV10, the best at each charge that the defect held. A relaxation stops, often at its first step in the second functional, once it is predicted to gain under 4 meV more in the first or 8 meV in the second, and that gain is counted. One that runs out of steps may have up to 50 meV left. The size correction (after Kumagai and Oba) uses a static permittivity of 16 to 37 by axis.", "The 4f electrons of Ho are held in the core, so any band edge, level or trapping that they would bring is left out.", "An electron that might trap itself beside it wasn't sought. Only the nearest neighbours are listed, so longer bonds may be left out."], "caution": "The crystal's structure or ground state is in some doubt; see the notes after the results.", "values": {"host_band_gap_eV": 1.78, "stable_charges": [0], "transition_levels": [], "formation_energy_with_fermi_level_at_valence_band_top_eV": {"+2": 0.33, "0": -0.05}, "formation_energy_with_fermi_level_in_mid_gap_eV": -0.05, "growth_for_these_energies": {"favours_the_defect": "most", "chemical_potentials_from_elements_at_0_K_eV": {"Ho": -4.27, "Bi": 0.0}, "in_equilibrium_with": ["solid BaSe from the Materials Project", "solid Ba₂In₂Se₅ from the Materials Project", "solid BaHo₂Se₄ (structure by analogy)"]}}, "structure": {"cell": {"a": 4.325, "b": 19.093, "c": 13.23}, "sites": [["Ba", "4a", 0, 0.1134, 0], ["Ba", "4a", 0, 0.129, 0.3735], ["Bi", "4a", 0, 0.2163, 0.6632], ["In", "4a", 0, 0.442, 0.2438], ["Se", "4a", 0, 0.045, 0.6322], ["Se", "4a", 0, 0.2847, 0.0177], ["Se", "4a", 0, 0.3125, 0.32], ["Se", "4a", 0, 0.3585, 0.6843], ["Se", "4a", 0, 0.4957, 0.914]], "relaxed_in": "r²SCAN+rVV10", "starting_structure": "a measured one from the Crystallography Open Database"}, "ground_state": {"method": "r²SCAN+rVV10", "program": "our DFT code", "energy_above_hull_meV_per_atom": 0, "magnetic_order": "none"}, "notes_on_the_results": {"notes": ["Aligned by the mean electrostatic potential, HSE06's valence-band top lies 0.20 eV below r²SCAN+rVV10's, and its conduction-band bottom 0.18 eV above r²SCAN+rVV10's, whose gap is 1.40 eV with the supercell's settings. These values leave out spin–orbit coupling, which narrows the ground state's gap by 0.10 eV. Unless it is said below, a deep level stays put while those edges move, so its depth changes by that edge's shift.", "The defect is neutral at every Fermi level, with no level in the gap. No positive state was found to be stable in the gap (though the crossing (+2/0) lies only 0.19 eV inside the valence band).", "At a charge of 0, it has 6 Se at 2.72 to 3.09 Å, where Bi had 6 Se at 2.73 to 3.30 Å.", "At a charge of +2 it or the atoms near it can rearrange, but the best such structure that was found misses being stable by 0.37 eV where it comes nearest: it has 6 Se at 2.73 to 2.93 Å, where Bi had 6 Se at 2.73 to 3.30 Å, and lies 0.7 Å off the site, and 2 Se atoms have moved 0.8 to 0.9 Å off their sites, and two Se have formed a bond of 2.42 Å.", "When neutral it costs about nothing, so it mixes freely with the host.", "The remaining notes are on the crystal's structure and ground state.", "Spin–orbit coupling narrows the gap in r²SCAN+rVV10 little, if at all. In our tests on such compounds of Pb, Bi or Po, that gap was typically 20 to 30% narrower than HSE06's, which may itself be too wide."]}, "run_times": {"this_property": ["Our DFT code, r²SCAN single point, 2 runs (18 atoms): 53 s (20 k-points) and 2.5 min (80 k-points) on 4 vCPUs (Intel Xeon).", "Our DFT code, r²SCAN single point with band energies (18 atoms, 20 k-points, bands at 48 k-points): 37 s on 16 vCPUs (AMD EPYC).", "Our DFT code, r²SCAN single point with band energies, 3 runs (18 atoms): from 70 s (20 k-points, bands at 6 k-points) to 82 s (60 k-points, bands at 4 k-points) on 4 vCPUs (Intel Xeon), summing to 3.9 min.", "Our DFT code, HSE06 single point with band energies (18 atoms, 24 k-points, bands at 1 k-point): 3.5 min on 32 vCPUs (AMD EPYC).", "Our DFT code, r²SCAN DFPT Γ-point phonons, permittivity and Born charges with their ground state (18 atoms, 40 k-points, further k-points of its own for the field's response): 18 min on 4 vCPUs (Intel Xeon 6975P-C).", "pydefect, finite-size charge corrections, 21 runs: 2 to 7 s each on 4 vCPUs, summing to 71 s.", "Its runs, timed or not, include those on the perfect crystal, and any on an element, but not those behind its hull of competing phases."]}}